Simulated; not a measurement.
{"formula": "Ti4TaFe", "space_group": "C2/m", "property": "plasma frequency and Fermi velocity", "method": {"name": "r²SCAN", "program": "The DFT code and BoltzTraP2 26.3.1", "known_error": "In our tests on 28 metals, its plasma frequencies missed the measured ones by 13% in the median and were mostly too high, most of all in the magnets Fe and FeSn, at 1.7 and 2.6 times the measured."}, "notes": ["BoltzTraP2 interpolated the bands from 1598 irreducible k-points. The sums over the Fermi surface are at 300 K, without spin–orbit coupling. The plasma frequency is Drude's, unscreened. All electrons are taken to have one mean free path λ, which isn't calculated. Correlations that make electrons heavier are left out.", "These are the figures of the magnetic order that is given, and can change much with that order.", "The remaining notes are on the crystal's structure and ground state.", "r²SCAN puts the magnetic metals Cr, Fe and Co too low in energy beside many of their compounds, so one that has been made can seem unstable, most of all where that element is among its competing phases.", "r²SCAN can give a metal moments that are too large, or that the real one lacks, and can choose the wrong order."], "caution": "The crystal's structure or ground state is in some doubt; see the notes after the results.", "values": {"plasma_frequency_eV": 3.31, "rms_fermi_velocity_1e5_m_per_s": 2.75, "resistivity_times_mean_free_path_1e-16_ohm_m2": 13.4, "lowest_plasma_frequency_eV": 2.62, "highest_plasma_frequency_eV": 3.92, "resistivity_times_mean_free_path_along_best_axis_1e-16_ohm_m2": 9.58, "resistivity_times_mean_free_path_along_worst_axis_1e-16_ohm_m2": 22.0, "spin_polarisation_of_current_percent": 20}, "structure": {"cell": {"a": 9.352, "b": 4.471, "c": 5.444, "beta": 123.75}, "sites": [["Ti", "4i", 0.2989, 0, 0.6573], ["Ti", "4i", 0.3504, 0, 0.1901], ["Ta", "2a", 0, 0, 0], ["Fe", "2c", 0, 0, 0.5]], "relaxed_in": "r²SCAN", "starting_structure": "a calculated one from the Alexandria database"}, "ground_state": {"method": "r²SCAN", "program": "dft", "energy_above_hull_meV_per_atom": 70, "magnetic_order": "ferrimagnetic", "kind_of_order_is_decided_in_this_method": false}, "notes_on_the_results": {"notes": ["The plasma frequency is 3.92 eV along b, 3.26 along c and 2.62 normal to the bc plane, with a root mean square of 3.31.", "The resistivity times λ is 9.58 × 10⁻¹⁶ Ω m² along b, 13.5 at 4° from c and 22.0 at 4° from the normal to the bc plane, with a harmonic mean of 13.4.", "The mean plasma frequency is 2.56 eV for the majority spin and 2.10 eV for the minority spin, which add in squares. In these sums the two spins have 0.50 and 0.37 states per eV and atom, with root-mean-square velocities of 2.80 and 2.68 × 10⁵ m/s. With one relaxation time, the current's spin polarisation is 20%, in favour of the majority spin.", "The remaining notes are on the crystal's structure and ground state.", "The magnetic order is undecided, since the lowest states are too close to rank with confidence."]}, "run_times": {"this_property": ["r²SCAN single point with band energies, 6 runs (6 atoms, 972 k-points, spin-polarised): from 22 s (bands at 241 k-points) to 29 s (bands at 320 k-points) on 16 vCPUs (AMD EPYC), summing to 2.6 min.", "BoltzTraP2, band interpolation and Boltzmann transport, 3 runs (6 atoms, 13 bands): from 6 s (241 irreducible k-points) to 20 s (1,598 irreducible k-points) on 4 vCPUs (AMD EPYC), summing to 34 s.", "Together these used 45 vCPU-minutes."]}}